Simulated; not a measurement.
{"formula": "FeSbS", "space_group": "P2_1/c", "property": "point defect", "of": {"defect": "O on S's site"}, "method": {"name": "r²SCAN supercell at one k-point, searched from several starting structures in PBEsol, corrected for its size, and set against HSE06's band edges", "program": "VASP 6.6.1, with our DFT code for the band edges and the permittivity, and pydefect 0.10.1 for the correction", "known_error": "This sort of defect wasn't checked systematically, but donors' levels deeper than 0.1 eV were 0.4 eV from measured ones on average, and anion vacancies' 0.6 eV; formation energies were 0.5 eV off for Schottky and Frenkel pairs, nearly all in halides, and a like calculation of neutral oxygen vacancies was 0.8 eV off."}, "notes": ["Charges from +2 to −2 were calculated, in a supercell of 72 atoms whose images lie 11.2 Å apart. There, at one mean-value k-point, away from Γ, VASP relaxed 18 defect structures with PBEsol, and then, with r²SCAN, the best at each charge that the defect held. A relaxation stops, often at its first step in the second functional, once it is predicted to gain under 4 meV more in the first or 8 meV in the second, and that gain is counted. One that runs out of steps may have up to 50 meV left. The size correction (after Kumagai and Oba) uses a static permittivity of 33 to 35 by axis.", "This method has missed carriers that trap themselves on low-spin Co in its oxides, so it may miss one on Fe here, and a level near a band edge may in truth be deeper."], "caution": "Some of these results are doubtful; see the notes after them.", "values": {"host_band_gap_eV": 1.31, "stable_charges": [2, 1, 0, -1], "transition_levels": [{"charges": "+2/+1", "above_valence_band_eV": 0.4, "below_conduction_band_eV": 0.91}, {"charges": "+1/0", "above_valence_band_eV": 0.82, "below_conduction_band_eV": 0.5}, {"charges": "0/-1", "above_valence_band_eV": 1.14, "below_conduction_band_eV": 0.17}], "formation_energy_with_fermi_level_at_valence_band_top_eV": {"+2": 0.85, "+1": 1.25, "0": 2.07, "-1": 3.21}, "formation_energy_with_fermi_level_in_mid_gap_eV": 1.91, "growth_for_these_energies": {"favours_the_defect": "most", "chemical_potentials_from_elements_at_0_K_eV": {"O": -2.87, "S": -1.1}, "in_equilibrium_with": ["the phases into which the crystal would decompose, in its place", "elemental Fe", "solid FeS from the Materials Project", "solid Fe₃O₄ from the Materials Project"]}, "unpaired_electrons": {"+2": 2, "+1": 1, "0": 0, "-1": 1}, "capture_of_a_carrier": {"charge_before": 0, "captures": "hole", "zero_phonon_line_eV": 0.82, "relaxation_energy_eV": 0.21, "mean_phonon_energy_meV": 33, "huang_rhys_factor": 6.6, "classical_barrier_to_nonradiative_capture_eV": 0.42, "emission_peak_if_radiative_eV": 0.6, "emission_width_at_300_K_eV": 0.26}}, "structure": {"cell": {"a": 6.018, "b": 5.908, "c": 5.996, "beta": 112.19}, "sites": [["Fe", "4e", 0.1986, 0.0169, 0.1972], ["Sb", "4e", 0.3527, 0.6319, 0.1305], ["S", "4e", 0.1415, 0.137, 0.8288]], "relaxed_in": "r²SCAN", "starting_structure": "a measured one from the Crystallography Open Database"}, "ground_state": {"method": "r²SCAN", "program": "our DFT code", "energy_above_hull_meV_per_atom": 114, "magnetic_order": "none"}, "notes_on_the_results": {"notes": ["Aligned by the mean electrostatic potential, HSE06's valence-band top lies 0.38 eV below r²SCAN's, and its conduction-band bottom 0.11 eV above r²SCAN's, whose gap is 0.83 eV with the supercell's settings. These values leave out spin–orbit coupling, which hardly changes the ground state's gap. Unless it is said below, a deep level stays put while those edges move, so its depth changes by that edge's shift.", "At a charge of −1 the electron has a wide orbital made of the band's own states, so that electron's energy is counted from the conduction-band bottom, and moves with it from r²SCAN to HSE06.", "At a charge of 0, it has 2 Fe at 1.97 to 2.03 Å and 1 Sb at 2.28 Å, where S had 3 Fe at 2.19 to 2.26 Å and 1 Sb at 2.59 Å (of which 1 Fe is now 2.63 Å away), and lies 0.3 Å off the site. At a charge of −1, with one unpaired electron and 52% of the atoms' spin on three Fe, it has 2 Fe at 1.95 to 2.02 Å and 1 Sb at 2.25 Å, where S had 3 Fe at 2.19 to 2.26 Å and 1 Sb at 2.59 Å (of which 1 Fe is now 2.66 Å away), and lies 0.3 Å off the site. At a charge of +1, with one unpaired electron and 58% of the atoms' spin on two Fe, it has 2 Fe at 1.98 Å and 1 Sb at 2.25 Å, where S had 3 Fe at 2.19 to 2.26 Å and 1 Sb at 2.59 Å (of which 1 Fe is now 2.61 Å away), and lies 0.3 Å off the site. At a charge of +2, with two unpaired electrons and 53% of the atoms' spin on three Fe, it has 2 Fe at 1.95 Å and 1 Sb at 2.27 Å, where S had 3 Fe at 2.19 to 2.26 Å and 1 Sb at 2.59 Å (of which 1 Fe is now 2.64 Å away), and lies 0.3 Å off the site.", "These energies put the crystal 114 meV per atom above its competing phases of other formulas, so it is taken as level with them, which narrows the chemical potentials' range or fixes them.", "At a charge of 0 the defect can capture a hole from the valence-band top, which frees 0.82 eV. The atoms then move, by 1.8 amu^½ Å in mass-weighted distance, and give 0.21 eV to phonons, so the emission peaks at 0.60 eV. Of that relaxation, 0.03 eV is the correction for the cell's size, mostly for the ions' polarisation beyond it. The motion and its forces are only those within the cell. By the forces that set off that motion, the phonons' mean energy is 33 meV, and so the Huang–Rhys factor is 6.6. That makes the band 0.20 eV wide at half its height in the cold, and 0.26 eV at 300 K. The two states' parabolas cross 0.42 eV up, which is the classical barrier to capture without light. Any error in HSE06's gap passes into these energies. Stiff modes rule the phonons' mean energy, so the Huang–Rhys factor is a lower bound. In our tests in GaN, this method's emission peaks were 0.15 to 0.9 eV too low.", "With the Fermi level at the valence-band top, the formation energy is 4.81 eV at a charge of −2. By these runs that charge is never stable, and in a larger cell the defect may not keep it.", "O₂ is taken as no richer than at 1000 K and 1 bar, and all else is at 0 K. No growth is in equilibrium with so unstable a crystal. Its own atoms' chemical potentials are on average 0.11 eV higher than those that are used, and one element's may be many times that, which would shift the formation energies, but not the levels.", "Each charge's spin was chosen at a k-point that splits degenerate levels, and in PBEsol unless another came close there, so a higher one may be the true one. An electron that might trap itself beside it wasn't sought. Only the nearest neighbours are listed, so longer bonds may be left out. HSE06 may make the gap of a non-magnetic compound of Fe far too wide, as it does pyrite's by over 1 eV, so levels may lie nearer one edge or both than is given. The edges' error also passes into the formation energies of charged states, and of those with a shallow or localised carrier.", "The remaining notes are on the crystal's structure and ground state.", "Without spin–orbit coupling, a narrow gap in r²SCAN of a compound of Sb, Te, Hg or Tl can be too wide as well as too narrow."]}, "run_times": {"this_property": ["Our DFT code, r²SCAN single point (12 atoms, 48 k-points): 9 s on 4 vCPUs (AMD EPYC).", "Our DFT code, HSE06 single point with band energies (12 atoms, 80 k-points, bands at 4 k-points): 2.6 min on 16 vCPUs (AMD EPYC).", "Our DFT code, HSE06 single point (12 atoms, 80 k-points): 82 s on 16 vCPUs (AMD EPYC).", "Our DFT code, r²SCAN single point with band energies (12 atoms, 96 k-points, bands at 4 k-points): 12 s on 4 vCPUs (AMD EPYC).", "Our DFT code, r²SCAN DFPT Γ-point phonons, permittivity and Born charges with their ground state (12 atoms, 120 k-points, further k-points of its own for the field's response): 58 s on 16 vCPUs (AMD EPYC).", "pydefect, finite-size charge corrections, 21 runs: 2 to 4 s each on 4 vCPUs, summing to 55 s.", "Its runs, timed or not, include those on the perfect crystal, and any on an element, but not those behind its hull of competing phases."]}}